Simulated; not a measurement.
{"material": "amorphous SiO₂/largely crystalline HfO₂ with an oxide layer of Nd, at 3.6×10¹⁴ cations/cm²", "family": "thinner and thicker dipole layers between amorphous silica and largely crystalline hafnia", "design": {"dopant": "Nd", "codopant": null, "share": 50, "cations": 4}, "added_cations_1e14_per_cm2": {"Nd": 3.63}, "method": "Learned potentials made this structure. NEP89 quenched the two films, and PET-MAD relaxed them, and then, with every mass set to 25 u, melted the middle of the stack at 5000 K, held it at 3200 K for 4.5 ps, cooled it to 1400 K in 9 ps and then to 100 K, and relaxed it. r²SCAN in our DFT code at 500 eV (PAW, Γ point, dipole correction) then relaxed it for up to 12 steps, towards 0.12 eV/Å. Atoms tagged 0 stayed where the potentials put them, and those tagged 2 moved as one body. The undoped stacks' and crystalline oxides' values were calculated beforehand in our DFT code, with the same PAW files. A threshold shift is the vacuum step of a blank, which is the same stack with a layer of HfO₂, less this stack's. The learned potential is poor for open 4f shells, so it melted La in place of Nd, and only the DFT relaxation tells the two apart. There Nd is trivalent, with its 4f electrons held in the core, so their levels are left out of the gap. The blank's layer has as many cations as this one. What HSE06 adds to the blank is taken from a blank with eight. No cell was tested for whether bonds still join the silica to the hafnia.", "check_against_measurements": "At this dose the method failed its check. With La, Al and Y, mean shifts from the blank were 0.165 V off, where predicting no shift gives 0.166, though the three came out in the measured order. From the stack with no layer, which wasn't the check's zero, they were 0.05 V off. The measured values were interpolated or scaled from other doses, and the other elements and quantities are unchecked at this one. No measured shift was compared for Nd.", "limits": "There is no silicon channel, gate metal or fixed charge, and the layer was put at the interface by hand. The potentials have no explicit long-range electrostatics. PET-MAD's energies favour large dipoles more than r²SCAN's do, so it probably exaggerates differences between layers. The slab's free faces can set its gap. The melt's height is fixed by an assumed volume for each oxide, which the added thickness mostly repeats.", "note": "This is one small glass. Its step scatters from glass to glass by 0.6 to 1.2 V, depending on the layer, so only the mean of many is a prediction. A state's shares are as our DFT code divides it among the atoms, and another division would give other shares.", "caution": "Some of these results are doubtful; see the notes after them.", "zero_of_the_shifts": "The blank only adds HfO₂ to HfO₂, which should shift nothing, yet its vacuum step lies 0.21 ± 0.05 V from that of the stack with no layer, for an unknown cause. So the zero of these shifts is unsure by about that much, and those from the blank were mostly more negative than the measured ones.", "threshold_shift_of_all_cells_V": {"mean": -0.3, "standard_error": 0.073, "cells": 127, "mean_from_the_stack_with_no_layer": -0.086}, "r2SCAN": {"vacuum_step_hafnia_less_silica_eV": -0.199, "slab_gap_eV": 4.022, "highest_filled_state_shares": {"Si": 0.0, "O": 0.94, "Hf": 0.06, "Nd": 0.0}, "lowest_empty_state_shares": {"Si": 0.17, "O": 0.66, "Hf": 0.07, "Nd": 0.1}, "threshold_shift_V": -1.06, "largest_force_left_eV_per_angstrom": 0.451, "dopants": {"Nd": {"effective_coordination_number": 3.99, "oxygen_bond_angstrom": 2.303, "share_of_its_oxygens_on_Si": 0.33, "share_of_its_oxygens_on_Hf": 0.73}}, "Si_O_Si_bridges": 44, "oxygens_on_one_Si": 8, "O_O_bonds": 0}, "structure_from_the_learned_potentials": {"cell_angstrom": [10.5, 10.5, 28.0], "elements": "Si O Si O O O O O O Si O O O O Si Si O Si O Si O O O O Si O Si Si O O Si O O Si Si Si O O O Si O Si O O O Si Si Si Si O O O O O O O O O O O Si Si O O Si O O Si O O O O O O O Hf Hf O O Hf O O O Hf O O Hf O Hf O O Hf O Hf O O Hf Hf O O Hf O O Hf O O O O Hf Hf Hf O O O O O Hf O Hf O O O O O O O O Hf Hf O O O Hf Hf Hf O O O O O O Hf Hf O O Nd Nd O O O O Nd Nd O", "tags": "0001010000110101000111100111100111110110010100100001100100011101111000111121211111212121212121111122121121212222111221222221121112212212122212221111111111", "positions_angstrom": [[9.522, 5.212, 6.436], [1.116, 10.161, 7.646], [8.882, 2.516, 6.429], [10.121, 8.259, 12.418], [2.77, 6.05, 5.603], [8.51, 2.999, 12.736], [8.828, 3.955, 5.652], [6.67, 3.954, 9.002], [2.35, 8.626, 5.721], [1.227, 9.735, 6.056], [1.198, 6.289, 12.604], [1.294, 5.406, 15.053], [7.623, 1.512, 6.162], [4.375, 8.371, 10.003], [9.323, 7.994, 6.375], [3.321, 4.519, 9.185], [2.025, 3.406, 5.341], [4.542, 7.228, 8.886], [2.175, 1.933, 7.391], [3.862, 1.146, 10.837], [8.669, 1.524, 10.509], [0.226, 1.366, 9.149], [2.906, 2.124, 11.698], [5.944, 7.46, 8.068], [6.15, 8.318, 6.688], [4.148, 10.35, 11.759], [8.467, 8.16, 11.938], [9.828, 8.034, 9.481], [2.912, 0.688, 9.567], [8.635, 5.38, 7.803], [1.447, 2.0, 5.934], [7.874, 9.627, 12.071], [5.4, 1.769, 10.731], [7.283, 3.354, 13.874], [2.169, 5.567, 13.71], [1.877, 3.383, 11.621], [1.71, 0.561, 5.213], [4.204, 3.206, 9.279], [5.034, 8.078, 12.474], [3.375, 7.465, 6.171], [9.518, 6.581, 5.593], [9.228, 2.879, 11.274], [7.717, 8.217, 6.268], [4.249, 5.795, 9.582], [3.365, 7.484, 7.797], [2.111, 4.739, 6.317], [0.996, 7.622, 11.734], [8.258, 4.146, 8.778], [6.875, 0.624, 7.328], [3.033, 4.495, 7.612], [9.944, 7.774, 7.881], [3.626, 1.414, 16.929], [0.325, 2.89, 11.672], [5.924, 9.937, 6.78], [8.842, 2.826, 8.027], [9.853, 9.618, 9.822], [4.935, 7.755, 5.716], [0.576, 4.932, 6.815], [10.242, 9.147, 5.687], [0.653, 7.368, 10.165], [9.277, 0.539, 9.332], [5.695, 2.669, 9.377], [5.98, 1.523, 8.32], [8.566, 7.515, 10.403], [3.951, 8.75, 11.515], [8.938, 4.132, 10.261], [7.669, 7.214, 13.009], [1.67, 0.915, 8.544], [10.326, 1.927, 6.057], [8.086, 10.448, 8.173], [2.124, 4.282, 10.268], [2.374, 8.463, 11.79], [4.935, 0.9, 19.123], [8.47, 6.141, 19.017], [1.435, 4.61, 22.782], [3.618, 8.044, 15.608], [8.44, 6.056, 21.252], [8.374, 8.693, 18.953], [8.21, 3.429, 18.38], [10.012, 7.508, 18.635], [2.369, 4.106, 12.987], [1.431, 1.503, 19.037], [6.683, 2.22, 20.776], [10.091, 2.249, 18.575], [1.428, 2.167, 22.719], [1.147, 6.286, 18.911], [3.184, 3.463, 22.358], [6.486, 8.928, 17.406], [6.685, 3.47, 22.363], [10.211, 8.917, 17.24], [4.938, 9.861, 22.779], [3.292, 2.299, 18.646], [10.182, 7.462, 20.761], [5.729, 6.493, 13.53], [8.443, 0.961, 19.143], [9.768, 1.128, 17.006], [8.403, 10.064, 17.395], [6.747, 7.317, 18.62], [6.688, 10.19, 20.965], [8.441, 9.868, 22.776], [6.671, 2.158, 18.682], [3.188, 4.934, 20.967], [3.62, 6.25, 13.854], [4.904, 10.308, 17.217], [10.185, 10.189, 20.955], [5.151, 3.45, 18.554], [3.183, 2.213, 20.771], [4.629, 10.071, 15.203], [4.938, 0.804, 21.256], [10.188, 8.716, 22.345], [1.436, 0.801, 21.244], [10.177, 2.216, 20.765], [3.218, 6.322, 16.697], [9.899, 6.327, 16.811], [8.578, 9.859, 15.287], [8.436, 2.174, 22.728], [4.938, 6.052, 21.255], [10.499, 3.8, 17.293], [3.189, 8.715, 22.349], [6.698, 7.468, 20.77], [3.192, 7.461, 20.766], [3.19, 10.186, 20.958], [4.932, 4.613, 22.787], [6.488, 1.956, 14.056], [6.755, 0.976, 17.074], [1.438, 7.42, 22.714], [3.647, 8.855, 17.384], [1.432, 5.341, 17.142], [8.51, 4.819, 17.0], [8.448, 7.424, 22.727], [6.687, 4.94, 20.973], [8.211, 3.776, 15.222], [8.436, 0.808, 21.25], [1.437, 6.047, 21.248], [4.704, 5.054, 17.335], [4.931, 2.17, 22.732], [6.395, 4.592, 13.366], [4.943, 7.42, 22.725], [8.437, 4.618, 22.783], [10.187, 4.934, 20.962], [6.733, 5.775, 17.098], [6.693, 8.718, 22.355], [10.183, 3.464, 22.354], [1.439, 9.861, 22.769], [5.593, 7.467, 15.148], [10.249, 8.034, 15.053], [6.644, 10.017, 13.936], [5.091, 6.295, 19.082], [1.848, 8.43, 14.862], [2.763, 4.065, 17.895], [1.58, 1.852, 14.662], [3.82, 2.191, 14.709], [10.066, 1.815, 14.857], [4.698, 3.977, 15.715]]}, "structure_after_r2SCAN": {"cell_angstrom": [10.5, 10.5, 28.0], "elements": "Si O Si O O O O O O Si O O O O Si Si O Si O Si O O O O Si O Si Si O O Si O O Si Si Si O O O Si O Si O O O Si Si Si Si O O O O O O O O O O O Si Si O O Si O O Si O O O O O O O Hf Hf O O Hf O O O Hf O O Hf O Hf O O Hf O Hf O O Hf Hf O O Hf O O Hf O O O O Hf Hf Hf O O O O O Hf O Hf O O O O O O O O Hf Hf O O O Hf Hf Hf O O O O O O Hf Hf O O Nd Nd O O O O Nd Nd O", "tags": "0001010000110101000111100111100111110110010100100001100100011101111000111121211111212121212121111122121121212222111221222221121112212212122212221111111111", "positions_angstrom": [[9.522, 5.212, 6.436], [1.116, 10.161, 7.646], [8.882, 2.516, 6.429], [10.065, 8.157, 12.373], [2.77, 6.05, 5.603], [8.54, 2.937, 12.736], [8.828, 3.955, 5.652], [6.67, 3.954, 9.002], [2.35, 8.626, 5.721], [1.227, 9.735, 6.056], [1.176, 6.17, 12.415], [1.132, 5.179, 14.823], [7.623, 1.512, 6.162], [4.373, 8.358, 10.007], [9.323, 7.994, 6.375], [3.323, 4.506, 9.177], [2.025, 3.406, 5.341], [4.542, 7.228, 8.886], [2.175, 1.933, 7.391], [3.878, 1.095, 10.787], [8.65, 1.508, 10.491], [0.224, 1.344, 9.156], [2.88, 2.046, 11.607], [5.944, 7.46, 8.068], [6.15, 8.318, 6.688], [4.157, 10.323, 11.742], [8.408, 8.037, 11.865], [9.828, 8.017, 9.472], [2.949, 0.632, 9.504], [8.635, 5.38, 7.803], [1.447, 2.0, 5.934], [7.771, 9.484, 11.922], [5.401, 1.752, 10.714], [7.18, 3.246, 13.747], [2.106, 5.477, 13.564], [1.873, 3.314, 11.55], [1.71, 0.561, 5.213], [4.215, 3.201, 9.261], [5.0, 8.046, 12.497], [3.375, 7.465, 6.171], [9.518, 6.581, 5.593], [9.226, 2.851, 11.258], [7.717, 8.217, 6.268], [4.245, 5.789, 9.575], [3.365, 7.484, 7.797], [2.111, 4.739, 6.317], [0.982, 7.585, 11.7], [8.258, 4.146, 8.778], [6.875, 0.624, 7.328], [3.033, 4.495, 7.612], [9.944, 7.774, 7.881], [3.55, 1.258, 16.666], [0.318, 2.857, 11.636], [5.924, 9.937, 6.78], [8.842, 2.826, 8.027], [9.83, 9.597, 9.83], [4.935, 7.755, 5.716], [0.576, 4.932, 6.815], [10.242, 9.147, 5.687], [0.677, 7.388, 10.116], [9.266, 0.512, 9.338], [5.701, 2.669, 9.377], [5.98, 1.523, 8.32], [8.569, 7.421, 10.326], [3.932, 8.722, 11.523], [8.93, 4.116, 10.263], [7.632, 7.064, 12.914], [1.67, 0.915, 8.544], [10.326, 1.927, 6.057], [8.086, 10.448, 8.173], [2.092, 4.218, 10.193], [2.351, 8.45, 11.776], [4.82, 0.691, 18.865], [8.383, 5.92, 18.768], [1.328, 4.365, 22.518], [3.485, 7.895, 15.352], [8.333, 5.81, 20.988], [8.27, 8.458, 18.687], [8.137, 3.203, 18.184], [9.928, 7.337, 18.399], [2.44, 4.044, 12.858], [1.318, 1.289, 18.736], [6.576, 1.974, 20.512], [9.964, 1.978, 18.279], [1.321, 1.921, 22.455], [1.036, 6.057, 18.687], [3.077, 3.217, 22.094], [6.303, 8.766, 17.295], [6.578, 3.224, 22.099], [10.131, 8.769, 17.026], [4.831, 9.615, 22.515], [3.181, 2.104, 18.387], [10.075, 7.217, 20.497], [5.68, 6.349, 13.438], [8.35, 0.722, 18.862], [9.599, 0.968, 16.626], [8.259, 9.841, 17.13], [6.614, 7.116, 18.394], [6.581, 9.944, 20.701], [8.334, 9.622, 22.512], [6.559, 1.944, 18.42], [3.081, 4.688, 20.703], [3.539, 6.191, 13.709], [4.757, 10.106, 16.997], [10.078, 9.943, 20.691], [5.059, 3.241, 18.263], [3.076, 1.967, 20.507], [4.524, 9.861, 14.96], [4.831, 0.558, 20.992], [10.081, 8.471, 22.081], [1.329, 0.555, 20.98], [10.07, 1.971, 20.501], [3.091, 6.144, 16.466], [9.817, 6.154, 16.594], [8.264, 9.364, 15.138], [8.329, 1.929, 22.464], [4.831, 5.806, 20.991], [10.401, 3.559, 16.958], [3.082, 8.469, 22.085], [6.591, 7.222, 20.506], [3.085, 7.215, 20.502], [3.083, 9.94, 20.694], [4.825, 4.367, 22.523], [6.412, 1.824, 13.846], [6.63, 0.784, 16.799], [1.33, 7.174, 22.45], [3.447, 8.71, 17.132], [1.366, 5.179, 16.918], [8.387, 4.696, 16.913], [8.341, 7.178, 22.463], [6.58, 4.695, 20.709], [8.012, 3.726, 15.116], [8.329, 0.562, 20.986], [1.33, 5.801, 20.984], [4.596, 4.871, 17.08], [4.824, 1.924, 22.468], [6.319, 4.449, 13.129], [4.836, 7.175, 22.461], [8.33, 4.372, 22.519], [10.08, 4.688, 20.698], [6.622, 5.599, 16.902], [6.586, 8.472, 22.091], [10.076, 3.218, 22.09], [1.332, 9.615, 22.505], [5.505, 7.213, 15.084], [10.055, 7.842, 14.905], [6.553, 9.934, 13.768], [4.965, 6.08, 18.837], [1.694, 8.136, 14.626], [2.656, 3.87, 17.644], [1.667, 1.811, 14.378], [3.84, 1.995, 14.499], [10.201, 2.314, 14.847], [4.648, 3.856, 15.436]]}, "notes_on_the_results": {"known_limit": "Where our DFT code holds a lanthanide's 4f shell in the core, it uses pslibrary's PAW files with an added f projector. That projector was set by agreement with VASP, so a repeat in VASP isn't wholly independent. "}, "run_times": ["melt and quench of 2 cells with the learned potential PET-MAD, 64 runs (154 atoms): 2,499 to 5,071 s each on 4 vCPUs (AMD EPYC, Intel Xeon).", "r²SCAN relaxation in our DFT code, 127 runs (154 atoms): 107 to 627 s each on 16 vCPUs (AMD EPYC, Intel Xeon).", "HSE06 single point in our DFT code, 4 runs (154 atoms): 523 to 857 s each on 16 vCPUs (AMD EPYC, Intel Xeon)."]}